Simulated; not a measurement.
{"formula": "ErMnO3", "space_group": "Pnma", "property": "phonon spectrum", "method": {"name": "harmonic phonons by finite displacements in r²SCAN+U", "program": "Our DFT code for the forces and phonopy 4.13 for the interpolation, with our own scripts for the force constants and sums", "known_error": "In our tests of r²SCAN on magnetic insulators, mostly with a U, the highest optical frequency at Γ, without any longitudinal shift, was typically 1% from the measured one and at worst 35% (17 crystals), and the entropy, which lacks the spins' part, up to 22% too low (4)."}, "notes": ["The force constants are from frozen waves at 9 distinct wavevectors, on a superlattice that is at least 15 Å across.", "The LO–TO splitting is from Born charges and ε∞ found by perturbation theory in our DFT code with PBEsol+U, on the crystal as relaxed in PBEsol+U, with a U of 3.9 eV on Mn, so the longitudinal modes and the highest frequency are less sure than the rest.", "The optical frequencies at Γ are without the shift of the longitudinal modes.", "The sums over the modes are given whether or not the crystal survives to each temperature, and leave out anharmonicity, thermal expansion and the spins' part.", "The sums also lack the part of the 4f electrons that are held in the core.", "An instability between the calculated wavevectors could be missed, as could a weak one to a uniform strain.", "The Debye temperature is that of a Debye spectrum with the same mean frequency, and can lie far from the usual one, which rests on the sound waves.", "The dispersion's lines are in the reciprocal axes of the conventional cell, and run from Γ up to the wave that doubles the primitive cell. A point with * is interpolated, which is least sure for the lowest branches, and can make a real mode imaginary. At ζ = 0 the longitudinal modes have their shift for that direction.", "Wavevectors q are in the reciprocal axes of the conventional cell.", "Our tests of these vibrations against measurement had no crystal with a partly filled 4f shell in the core.", "The remaining notes are on the crystal's structure and ground state.", "A real form can lie above another if it is made at high pressure or temperature. DFT can also misrank two forms, as r²SCAN puts rutile above anatase, and hcp Co above bcc.", "Er is calculated as trivalent, with its 4f electrons held in the core, so their moment and levels are left out. Its PAW file is pslibrary's, regenerated with an added f projector that was set by agreement with VASP.", "In our tests on oxides, the gap in r²SCAN with a U missed measured ones by 0.5 eV on average, and was about as often too wide as too narrow.", "r²SCAN+U can choose the wrong magnetic order, or give one to a crystal that really has none."], "structure": {"cell": {"a": 5.8, "b": 7.338, "c": 5.226}, "sites": [["Er", "4c", 0.0853, 0.25, 0.4809], ["Mn", "4a", 0, 0, 0], ["O", "4c", 0.4568, 0.25, 0.6209], ["O", "8d", 0.1719, 0.5568, 0.699]], "relaxed_in": "r²SCAN+U (U = 1.7 eV on Mn)", "starting_structure": "a calculated one from the Materials Project"}, "values": {"has_imaginary_modes": false, "highest_frequency_cm-1": 670, "optical_frequencies_at_gamma_cm-1": [80, 97, 112, 112, 120, 124, 138, 144, 154, 160, 166, 180, 181, 203, 205, 233, 258, 269, 273, 286, 288, 293, 313, 314, 323, 332, 335, 335, 337, 338, 344, 346, 361, 369, 376, 402, 403, 412, 461, 470, 478, 484, 495, 515, 521, 529, 540, 542, 543, 545, 577, 578, 582, 583, 592, 597, 626], "highest_longitudinal_frequency_at_gamma_cm-1": 670, "frequencies_at_zone_boundary_cm-1": {"q = (0, 1/2, 0)": [68, 68, 76, 76, 97, 97, 110, 110, 124, 124, 140, 140, 174, 174, 193, 193, 221, 221, 229, 229, 270, 270, 272, 272, 301, 301, 325, 325, 326, 326, 336, 336, 346, 346, 371, 371, 382, 382, 431, 431, 453, 453, 472, 472, 497, 497, 505, 505, 520, 520, 549, 549, 560, 560, 568, 568, 606, 606, 662, 662], "q = (1/2, 1/2, 0)": [70, 70, 70, 70, 98, 98, 98, 98, 140, 140, 140, 140, 208, 208, 208, 208, 216, 216, 216, 216, 255, 255, 255, 255, 303, 303, 303, 303, 337, 337, 337, 337, 385, 385, 385, 385, 419, 419, 419, 419, 439, 439, 439, 439, 507, 507, 507, 507, 526, 526, 526, 526, 563, 563, 563, 563, 634, 634, 634, 634], "q = (1/2, 0, 0)": [74, 74, 82, 82, 107, 107, 112, 112, 126, 126, 136, 136, 153, 153, 205, 205, 220, 220, 233, 233, 244, 244, 290, 290, 306, 306, 316, 316, 325, 325, 340, 340, 355, 355, 363, 363, 403, 403, 427, 427, 454, 454, 468, 468, 490, 490, 515, 515, 516, 516, 559, 559, 566, 566, 577, 577, 612, 612, 624, 624], "q = (1/2, 0, 1/2)": [78, 78, 86, 86, 101, 101, 103, 103, 120, 120, 160, 160, 170, 170, 196, 196, 209, 209, 244, 244, 248, 248, 262, 262, 277, 277, 303, 303, 332, 332, 358, 358, 364, 364, 374, 374, 411, 411, 421, 421, 429, 429, 432, 432, 462, 462, 540, 540, 545, 545, 554, 554, 581, 581, 583, 583, 608, 608, 608, 608], "q = (0, 0, 1/2)": [81, 81, 83, 83, 95, 95, 105, 105, 120, 120, 148, 148, 171, 171, 210, 210, 216, 216, 243, 243, 248, 248, 249, 249, 288, 288, 316, 316, 320, 320, 328, 328, 372, 372, 378, 378, 391, 391, 424, 424, 437, 437, 449, 449, 472, 472, 525, 525, 526, 526, 555, 555, 572, 572, 576, 576, 630, 630, 646, 646], "q = (1/2, 1/2, 1/2)": [83, 83, 83, 83, 96, 96, 96, 96, 135, 135, 135, 135, 199, 199, 199, 199, 234, 234, 234, 234, 248, 248, 248, 248, 279, 279, 279, 279, 343, 343, 343, 343, 395, 395, 395, 395, 408, 408, 408, 408, 434, 434, 434, 434, 482, 482, 482, 482, 540, 540, 540, 540, 590, 590, 590, 590, 618, 618, 618, 618], "q = (0, 1/2, 1/2)": [89, 89, 94, 94, 98, 98, 106, 106, 112, 112, 122, 122, 216, 216, 217, 217, 220, 220, 221, 221, 242, 242, 249, 249, 266, 266, 314, 314, 318, 318, 342, 342, 363, 363, 373, 373, 423, 423, 424, 424, 440, 440, 468, 468, 484, 484, 486, 486, 527, 527, 532, 532, 557, 557, 591, 591, 642, 642, 644, 644]}, "dispersion_cm-1": {"(ζ, 0, 0)": {"ζ = 0": [0, 0, 0, 80, 97, 112, 112, 120, 124, 138, 144, 154, 160, 166, 180, 181, 203, 207, 233, 269, 273, 285, 288, 293, 295, 313, 314, 323, 332, 335, 335, 337, 339, 344, 346, 361, 376, 402, 403, 412, 452, 461, 470, 478, 484, 495, 516, 521, 540, 542, 543, 545, 555, 577, 578, 582, 592, 597, 620, 626], "ζ = 1/4*": [43, 50, 77, 83, 92, 111, 112, 118, 123, 124, 137, 154, 155, 157, 194, 199, 204, 211, 228, 257, 262, 265, 292, 297, 300, 305, 310, 317, 331, 333, 337, 338, 347, 354, 356, 363, 381, 409, 412, 419, 449, 456, 471, 479, 484, 501, 506, 523, 530, 535, 540, 553, 559, 575, 578, 580, 599, 609, 617, 627], "ζ = 1/2": [74, 74, 82, 82, 107, 107, 112, 112, 126, 126, 136, 136, 153, 153, 205, 205, 220, 220, 233, 233, 244, 244, 290, 290, 306, 306, 316, 316, 325, 325, 340, 340, 355, 355, 363, 363, 403, 403, 427, 427, 454, 454, 468, 468, 490, 490, 515, 515, 516, 516, 559, 559, 566, 566, 577, 577, 612, 612, 624, 624]}, "(0, ζ, 0)": {"ζ = 0": [0, 0, 0, 80, 97, 112, 112, 120, 124, 138, 144, 160, 166, 178, 180, 190, 203, 205, 233, 258, 269, 273, 286, 288, 293, 313, 314, 323, 332, 335, 337, 337, 338, 344, 346, 361, 369, 402, 403, 412, 460, 461, 470, 478, 484, 495, 515, 521, 529, 541, 542, 543, 545, 577, 578, 583, 592, 597, 626, 670], "ζ = 1/4*": [36, 40, 64, 83, 95, 102, 106, 117, 128, 128, 139, 154, 170, 177, 183, 202, 203, 207, 230, 251, 270, 270, 279, 290, 293, 301, 312, 329, 329, 331, 335, 339, 339, 355, 355, 368, 376, 396, 406, 418, 462, 467, 470, 471, 485, 495, 514, 520, 524, 524, 546, 547, 547, 570, 574, 574, 601, 602, 642, 669], "ζ = 1/2": [68, 68, 76, 76, 97, 97, 110, 110, 124, 124, 140, 140, 174, 174, 193, 193, 221, 221, 229, 229, 270, 270, 272, 272, 301, 301, 325, 325, 326, 326, 336, 336, 346, 346, 371, 371, 382, 382, 431, 431, 453, 453, 472, 472, 497, 497, 505, 505, 520, 520, 549, 549, 560, 560, 568, 568, 606, 606, 662, 662]}, "(0, 0, ζ)": {"ζ = 0": [0, 0, 0, 80, 97, 112, 112, 121, 124, 138, 144, 154, 160, 166, 181, 198, 203, 205, 258, 269, 271, 273, 286, 288, 293, 314, 316, 323, 332, 335, 335, 338, 344, 346, 348, 361, 369, 376, 402, 403, 427, 461, 470, 478, 495, 515, 521, 529, 529, 540, 542, 543, 546, 577, 582, 583, 592, 597, 626, 663], "ζ = 1/4*": [47, 48, 85, 86, 98, 106, 111, 115, 118, 121, 131, 156, 159, 177, 190, 199, 212, 218, 242, 254, 255, 269, 273, 277, 279, 308, 316, 317, 320, 324, 325, 330, 355, 364, 376, 377, 383, 388, 392, 408, 435, 448, 458, 478, 490, 496, 508, 519, 538, 542, 546, 546, 560, 571, 574, 580, 610, 621, 634, 657], "ζ = 1/2": [81, 81, 83, 83, 95, 95, 105, 105, 120, 120, 148, 148, 171, 171, 210, 210, 216, 216, 243, 243, 248, 248, 249, 249, 288, 288, 316, 316, 320, 320, 328, 328, 372, 372, 378, 378, 391, 391, 424, 424, 437, 437, 449, 449, 472, 472, 525, 525, 526, 526, 555, 555, 572, 572, 576, 576, 630, 630, 646, 646]}}, "density_of_states": {"bin_width_cm-1": 40, "percent_of_modes": [0, 3, 11, 6, 5, 7, 8, 6, 8, 7, 7, 6, 5, 8, 6, 5, 1]}, "mean_frequency_cm-1": 339, "mean_frequency_by_element_cm-1": {"Er": 131, "Mn": 294, "O": 424}, "debye_temperature_of_the_mean_frequency_K": 651, "widest_gap_cm-1": 0, "zero_point_energy_meV_per_atom": 63.1, "vibrational_free_energy_meV_per_atom": {"50 K": 63, "100 K": 61, "200 K": 52, "298 K": 35, "600 K": -53, "1000 K": -226}, "vibrational_entropy_J_per_K_mol_atoms": {"50 K": 1.3, "100 K": 4.9, "200 K": 12.9, "298 K": 19.9, "600 K": 35.1, "1000 K": 47.3}, "isochoric_heat_capacity_J_per_K_mol_atoms": {"50 K": 3.0, "100 K": 7.8, "200 K": 15.5, "298 K": 19.5, "600 K": 23.3, "1000 K": 24.3}, "isochoric_specific_heat_at_298_K_J_per_g_K": 0.361, "mean_on_site_force_constant_N_per_m": {"Er": 222, "Mn": 341, "O": 186}, "rms_displacement_along_one_axis_at_298_K_Å": {"Er": 0.066, "Mn": 0.062, "O": 0.075}, "rms_displacement_along_one_axis_at_0_K_Å": {"Er": 0.031, "Mn": 0.037, "O": 0.054}, "rms_displacement_by_axis_at_298_K_Å": {"Er": {"a": 0.061, "b": 0.07, "c": 0.068}, "Mn": {"a": 0.068, "b": 0.058, "c": 0.06}, "O": {"a": 0.076, "b": 0.076, "c": 0.073}}}, "measured": ["Measured on ErMnO3 (P63cm): heat capacity 104.8 J/(mol K), or 20.96 J/(K·mol of atoms) (298 K).", "Measured on ErMnO3 (P63cm): heat capacity 20.96 J/(K·mol of atoms) (298 K).", "Measured on ErMnO3 (P63cm): heat capacity 104.8 J/(mol K) (298 K).", "Measured on ErMnO3 (P63cm): highest zone-centre phonon 683 cm⁻¹ (polycrystal, 300 K, Raman)."], "ground_state": {"method": "r²SCAN+U", "program": "our DFT code", "energy_above_hull_meV_per_atom": 21, "magnetic_order_without_4f_moments": "ferromagnetic"}, "notes_on_the_results": {"notes": ["The zone's boundary is listed only where a wave doubles the cell. The softest mode there has 73% of its kinetic energy on Er, 15% on Mn and 13% on O, and moves the atoms mostly along c. Er moves furthest.", "The spectrum has no gap wider than 6 cm⁻¹.", "The forces are those of its calculated ferromagnetic order at 0 K.", "The remaining notes are on the crystal's structure and ground state.", "The crystal lies 21 meV per atom above another structure of this formula, a measured one (COD 2200261) in space group P6_3cm.", "The gap depends on the magnetic order: on the k-points of the final runs in r²SCAN+U, an order with opposed spins at +3.9 meV per Mn has a gap about 0.8 eV wider than the given order's."]}, "run_times": {"this_property": ["Our DFT code, r²SCAN+U single point, 111 runs (spin-polarised): from 22 s (20 atoms, 256 k-points) to 25 min (80 atoms, 64 k-points) on 16 vCPUs, summing to 7.6 h.", "Our DFT code, PBEsol+U single point, 5 runs (20 atoms, spin-polarised): from 11 s (24 k-points, light settings) to 64 s (180 k-points) on 4 vCPUs (AMD EPYC), summing to 2.3 min.", "Our DFT code, PBEsol+U single point (20 atoms, 192 k-points, spin-polarised): 22 s on 16 vCPUs (AMD EPYC).", "Our DFT code, PBEsol+U search for the lowest filling of the orbitals, 2 runs (20 atoms, 18 k-points, spin-polarised, light settings): 10 to 12 s each on 4 vCPUs (AMD EPYC).", "Our DFT code, PBEsol+U relaxation (20 atoms, 90 k-points, spin-polarised, 5 steps): 47 s on 16 vCPUs (AMD EPYC).", "Our DFT code, PBEsol+U single point with band energies, 3 runs (20 atoms, 180 k-points, spin-polarised): from 20 s (bands at 11 k-points) to 30 s (bands at 24 k-points) on 16 vCPUs, summing to 77 s.", "Our DFT code, PBEsol+U DFPT permittivity and Born charges with their ground state (20 atoms, 180 k-points, 720-point k-mesh for the field's response in a reduced basis, spin-polarised): 11 min on 16 vCPUs (AMD EPYC).", "phonopy, phonon spectrum and thermal properties from given force constants (20 atoms): 5 s on 4 vCPUs (AMD EPYC).", "phonopy, phonon density of states from given force constants (20 atoms): 3 s on 4 vCPUs (AMD EPYC).", "phonopy, phonon dispersion from given force constants (20 atoms): 2 s on 4 vCPUs (AMD EPYC).", "Together these used 125 vCPU-hours."]}}